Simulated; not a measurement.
{"formula": "Ba3Y2O6", "space_group": "I4/mmm", "property": "large polarons", "method": {"name": "r²SCAN, by Fröhlich's model and Feynman's solution of it, from the band masses, the Born charges and the vibrations at Γ", "program": "dft", "known_error": "In our tests on six simple semiconductors and halides, the electrons' coupling lay within 20% of the value that follows from measurements in five (listed by Devreese, arXiv:cond-mat/0004497) and was half of it in CuCl (whose measured phonon we took from memory), and holes, edges of d or f bands and compounds of Pb, Bi or Po weren't tested."}, "notes": ["Masses are in electron masses, at the polar phonons' energy from each band edge, and α is the Fröhlich coupling. The model leaves out short-range forces, which can trap a carrier whatever its α.", "Here k is in the reciprocal vectors of the cell that is given.", "The remaining notes are on the crystal's structure and ground state.", "The gap in r²SCAN is typically 20 to 30% too narrow, by our tests."], "caution": "Some of these results are doubtful; see the notes after them.", "structure": {"cell": {"a": 4.374, "c": 21.475}, "sites": [["Ba", "2a", 0, 0, 0], ["Ba", "4e", 0, 0, 0.1828], ["Y", "4e", 0, 0, 0.3987], ["O", "4e", 0, 0, 0.3001], ["O", "8g", 0, 0.5, 0.0826]], "relaxed_in": "r²SCAN", "starting_structure": "a calculated one from the Materials Project"}, "values": {"electron_frohlich_coupling": 6.14, "electron_polaron_binding_meV": null, "electron_polaron_mass_m_e": null, "hole_frohlich_coupling": 6.41, "hole_polaron_binding_meV": null, "hole_polaron_mass_m_e": null, "mean_longitudinal_polar_phonon_meV": 41}, "ground_state": {"method": "r²SCAN", "program": "dft", "energy_above_hull_meV_per_atom": 48, "magnetic_order": "none"}, "notes_on_the_results": {"notes": ["ε∞ is 3.86 and ε₀ is 46.6, and 1/ε∞ − 1/ε₀, as a mean over directions, is 0.236. The longitudinal polar modes that screen most lie between 15 and 78 meV. One mean stands for them only roughly.", "Electrons, at the zone-boundary point k = (0.5, 0.5, 0): the conductivity mass is 1.3, and α uses ⟨√m⟩² = 1.9. Summed over the polar modes, α is 6.14, and with a mean phonon of 41 meV the length √(ħ/2mω) is 6.9 Å. The polaron is bound by 283 meV, and its mass is 70. With the band's anisotropy, the coupling is taken to add to the polaron's mass as α = 8.74 would in a round band. By direction and band, the masses run from about 0.86 to 55 or more, so one mass stands for them only roughly. The polaron's binding and mass count as no value, since so strongly coupled a carrier may well trap itself and hop, which a large polaron's model doesn't describe.", "Holes, at the zone-boundary point k = (0.5, 0.5, 0): the conductivity mass is 1.7, and α uses ⟨√m⟩² = 2.1. Summed over the polar modes, α is 6.41, and with a mean phonon of 41 meV the length √(ħ/2mω) is 6.7 Å. The polaron is bound by 297 meV, and its mass is 99. With the band's anisotropy, the coupling is taken to add to the polaron's mass as α = 8.91 would in a round band. By direction and band, the masses run from about 1.0 to 12 or more, so one mass stands for them only roughly. The polaron's binding and mass count as no value, since so strongly coupled a carrier may well trap itself and hop, which a large polaron's model doesn't describe.", "The remaining notes are on the crystal's structure and ground state.", "Learned potentials relaxed some other structures of this formula and put them higher, and DFT didn't calculate them, so one may still be lower."]}, "run_times": {"this_property": ["r²SCAN DFPT Γ-point phonons, permittivity and Born charges with their ground state (11 atoms, 72 k-points, further k-points of its own for the field's response): 20 s on 16 vCPUs (AMD EPYC).", "r²SCAN single point with band energies, 3 runs (11 atoms, 64 k-points): from 8 s (bands at 4 k-points) to 15 s (bands at 42 k-points) on 4 vCPUs (AMD EPYC), summing to 32 s.", "Together these used 7.5 vCPU-minutes."]}}